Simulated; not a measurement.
{"formula": "Bi2Se3", "space_group": "Pnma", "property": "refractive index and optical absorption", "method": {"name": "r²SCAN with spin–orbit coupling, by independent particles, with the shift that would give HSE06's gap without the coupling, and without excitons, local fields or phonons", "program": "dft", "known_error": "In our tests it missed 15 measured gaps of compounds of Tl, Pb or Bi by 0.4 eV on average, mostly too low, and eight refractive indices were 4% too high."}, "notes": ["Each transition is smeared by 0.1 eV, which limits how well an onset is placed.", "Local fields would lower the index and the absorption most for light polarised perpendicular to its layers. In our tests on four layered semiconductors, that index less the one within the layers was 0.2 to 0.6 too high, so a large birefringence may be half the real one, and a small one many times too small or of the wrong sign.", "The remaining notes are on the crystal's structure and ground state.", "A real form can lie above another if it is made at high pressure or temperature. DFT can also misrank two forms, as r²SCAN puts rutile above anatase, and hcp Co above bcc.", "Without spin–orbit coupling, the gap in r²SCAN+rVV10 of a compound of Pb, Bi or Po can be far wider than the real one, as it is in PbTe and Bi₂Te₃.", "With spin–orbit coupling a gap in r²SCAN+rVV10 is usually too narrow, so it needn't be nearer the real one than the gap without."], "caution": "The crystal's structure or ground state is in some doubt; see the notes after the results.", "structure": {"cell": {"a": 11.963, "b": 4.121, "c": 11.541}, "sites": [["Bi", "4c", 0.0147, 0.25, 0.171], ["Bi", "4c", 0.3449, 0.25, 0.9614], ["Se", "4c", 0.0534, 0.25, 0.633], ["Se", "4c", 0.2161, 0.25, 0.3027], ["Se", "4c", 0.3745, 0.25, 0.5531]], "relaxed_in": "r²SCAN+rVV10", "starting_structure": "a measured one from the Crystallography Open Database"}, "values": {"refractive_index_at_long_wavelengths": 4.17, "electronic_permittivity": 17.4, "refractive_index_at_589_nm": 4.88, "refractive_index_at_589_nm_by_polarisation": {"along a": 4.72, "along b": 4.95, "along c": 5.04}, "birefringence_at_long_wavelengths": 0.622, "birefringence_at_589_nm": 0.318, "abbe_number": null, "onset_of_direct_absorption_at_1_per_μm_eV": 1.05, "onset_above_band_gap_eV": 0.02, "onset_of_direct_absorption_at_10_per_μm_eV": 1.43, "direct_absorption_at_589_nm_per_μm": 44, "efficiency_of_an_ideal_solar_cell_0.5_μm_thick_by_direct_absorption_percent": 31.0}, "measured": ["Measured on Bi2Se3 (R-3m): electronic permittivity 29 (single crystal, in the basal plane, infrared optics)."], "ground_state": {"method": "r²SCAN+rVV10", "program": "dft", "energy_above_hull_meV_per_atom": 11, "magnetic_order": "none"}, "notes_on_the_results": {"notes": ["Every transition is moved up by 0.24 eV, which without the coupling would make the least direct gap 1.53 eV, as in HSE06. The coupling narrows r²SCAN's least direct gap by 0.50 eV, to 0.79 eV, which the shift makes 1.03 eV. It narrows r²SCAN's band gap by 0.50 eV, and the same change turns the 1.53 eV in HSE06 into 1.03 eV.", "Some polarisation reaches 1 per μm at 1.03 eV, and at 1.17 eV all of them do, a spread of 0.14 eV. By axis, it is first reached at 1.17 eV along a, 1.14 eV along b and 1.03 eV along c.", "Up to 8 eV, the mean ε₂, smoothed, has a peak of 23 at 2.6 eV.", "Light of 589 nm lies above the direct gap, so the index there is the real part of a complex one, which we haven't tested and which can change fast with the wavelength. The mean index doesn't rise from 656 nm to 486, where it is 5.19 and 4.28, so it has no Abbe number.", "Sunlight (AM1.5G) offers 46.5 mA/cm² above the band gap of 1.03 eV, of which a film 500 nm thick on a mirror, with no reflection at its front, absorbs 45.5. With only the radiative loss of a perfect absorber with that gap, a film's efficiency would be 31.0%.", "Without the coupling, by the same functional and shift, absorption would reach 1 per μm at 1.59 eV, which is 0.06 eV above its band gap of 1.53 eV; the spread between polarisations would be 0.26 eV; at 589 nm the absorption would be 23 per μm and the index 5.25; a film's efficiency would be 29.7%.", "The remaining notes are on the crystal's structure and ground state.", "The crystal lies 11 meV per atom above another structure of this formula, a measured one (COD 9011965) in space group R-3m.", "The ground state's band edges weren't searched for again with spin–orbit coupling, so its gap with that may be too wide."]}, "run_times": {"this_property": ["r²SCAN single point (20 atoms, 20 k-points): 21 s on 4 vCPUs (AMD EPYC).", "r²SCAN single point (20 atoms, 84 k-points): 16 s on 16 vCPUs (AMD EPYC).", "r²SCAN single point with band energies, 4 runs (20 atoms, 20 k-points): from 13 s (bands at 22 k-points) to 20 s (bands at 55 k-points) on 16 vCPUs (AMD EPYC), summing to 68 s.", "HSE06 single point with band energies (20 atoms, 32 k-points, bands at 5 k-points): 62 s on 32 vCPUs (AMD EPYC).", "r²SCAN+SOC single point with band energies (20 atoms, 20 k-points, with a search for the band edges over many further k-points): 36 s on 16 vCPUs (AMD EPYC).", "r²SCAN+SOC single point with independent-particle optics (20 atoms, 81 k-points, 648-point k-mesh for the optics, 202 empty bands): 72 min on 32 vCPUs (AMD EPYC).", "r²SCAN single point with independent-particle optics (20 atoms, 81 k-points, 648-point k-mesh for the optics, 101 empty bands): 8.2 min on 16 vCPUs (AMD EPYC).", "r²SCAN single point with independent-particle optics (20 atoms, 32 k-points, 101 empty bands): 22 min on 4 vCPUs (AMD EPYC).", "Together these used 43 vCPU-hours."]}}